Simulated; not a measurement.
{"formula": "Zr4Nb2Ge3C3", "space_group": "C2/c", "property": "plasma frequency and Fermi velocity", "method": {"name": "r²SCAN", "program": "The DFT code and BoltzTraP2 26.3.1", "known_error": "In our tests on 28 metals, its plasma frequencies missed the measured ones by 13% in the median and were mostly too high, most of all in the magnets Fe and FeSn, at 1.7 and 2.6 times the measured."}, "notes": ["BoltzTraP2 interpolated the bands from 3383 irreducible k-points. The sums over the Fermi surface are at 300 K, without spin–orbit coupling. The plasma frequency is Drude's, unscreened. All electrons are taken to have one mean free path λ, which isn't calculated. Correlations that make electrons heavier are left out."], "structure": {"cell": {"a": 9.835, "b": 5.678, "c": 13.896, "beta": 103.74}, "sites": [["Zr", "8f", 0.1161, 0.0802, 0.0973], ["Zr", "8f", 0.2156, 0.0848, 0.4027], ["Nb", "8f", 0.0568, 0.4149, 0.9156], ["Ge", "4e", 0, 0.8764, 0.25], ["Ge", "8f", 0.1459, 0.4392, 0.2492], ["C", "4c", 0.25, 0.25, 0], ["C", "8f", 0.0825, 0.2523, 0.5001]], "relaxed_in": "r²SCAN", "starting_structure": "a calculated one from the Open Quantum Materials Database"}, "values": {"plasma_frequency_eV": 3.82, "rms_fermi_velocity_1e5_m_per_s": 4.71, "resistivity_times_mean_free_path_1e-16_ohm_m2": 17.1, "lowest_plasma_frequency_eV": 2.73, "highest_plasma_frequency_eV": 4.35, "resistivity_times_mean_free_path_along_best_axis_1e-16_ohm_m2": 13.6, "resistivity_times_mean_free_path_along_worst_axis_1e-16_ohm_m2": 29.0}, "ground_state": {"method": "r²SCAN", "program": "dft", "energy_above_hull_meV_per_atom": 36, "magnetic_order": "none"}, "notes_on_the_results": {"notes": ["The plasma frequency is 4.35 eV at 3° from a, 4.18 along b and 2.73 at 3° from the normal to the ab plane, with a root mean square of 3.82. On their own k-mesh, these sums have 0.40 states per eV and atom at the Fermi level.", "The resistivity times λ is 13.6 × 10⁻¹⁶ Ω m² at 4° from a, 14.8 along b and 29.0 at 4° from the normal to the ab plane, with a harmonic mean of 17.1."]}, "run_times": {"this_property": ["r²SCAN single point with band energies, 13 runs (24 atoms, 144 k-points): from 19 s (bands at 57 k-points) to 2.4 min (bands at 845 k-points) on 16 vCPUs, summing to 21 min.", "BoltzTraP2, band interpolation and Boltzmann transport, 4 runs (24 atoms): from 4 s (9 bands, 57 irreducible k-points) to 12 s (10 bands, 1,248 irreducible k-points) on 4 vCPUs (AMD EPYC), summing to 26 s.", "BoltzTraP2, band interpolation and Boltzmann transport (24 atoms, 10 bands, 3,383 irreducible k-points): 31 s on 32 vCPUs (AMD EPYC).", "Together these used 5.9 vCPU-hours."]}}